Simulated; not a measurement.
{"formula": "MnTiS3", "space_group": "R-3", "property": "altermagnetism and spin splitting", "method": {"name": "r²SCAN", "program": "dft", "known_error": "Its classing of a given order agreed with a second analysis for all 137 antiferromagnets in our tests, so it is as sure as the calculated order and structure."}, "notes": ["The remaining notes are on the crystal's structure and ground state.", "r²SCAN can choose the wrong magnetic order, or give one to a crystal that really has none."], "caution": "The crystal's structure or ground state is in some doubt; see the notes after the results.", "structure": {"cell": {"a": 6.135, "c": 17.016}, "sites": [["Mn", "6c", 0, 0, 0.153], ["Ti", "6c", 0, 0, 0.3417], ["S", "18f", -0.0126, 0.3104, 0.7482]], "relaxed_in": "r²SCAN", "starting_structure": "a calculated one from the Alexandria database"}, "values": {"is_altermagnet": false, "largest_spin_moment_within_a_sphere_μB": 4.12}, "ground_state": {"method": "r²SCAN", "program": "dft", "energy_above_hull_meV_per_atom": 37, "magnetic_order": "antiferromagnetic"}, "notes_on_the_results": {"notes": ["In the calculated order, spins are opposed in all of the Mn–Mn pairs at 3.57 Å. The real crystal's pattern can be another.", "It isn't an altermagnet, since an inversion takes one spin's atoms to the other's, which makes the two spins' bands the same at every k-point. None of the orders that were searched is one.", "The remaining notes are on the crystal's structure and ground state.", "Without a U, the gap in r²SCAN of a compound with moments on an open d shell can be several times too narrow."]}}